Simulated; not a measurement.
{"material": "amorphous C₇₈H₂₂ at 2.063 g/cm³", "nominal_atomic_percent": {"C": 78.0, "H": 22.0}, "how_its_cells_were_made": "Learned potentials (NEPs) cooled 6 melts of about 118 atoms (starting temperature 4000 K) at 35 to 140 K/ps, at the stated density. Of several coolings of each, the amorphous one of lowest energy was annealed by the learned potential PET-MAD. The amorphous ones were 4 from NEP89. VASP, in r²SCAN+rVV10 without spin, then relaxed each glass's atoms at 0 K. Springs hindered gas molecules from forming while it was hot. The density is an input. So fast a quench leaves far more dangling bonds than a real film has, and the composition may really crystallise or unmix.", "cell": "Number 3 of 4. One cell's values scatter about the glass's.", "atoms_in_the_cell": {"C": 93, "H": 26}, "structure": {"method": "A learned potential's quench, last relaxed in r²SCAN+rVV10 by our DFT code.", "cubic_cell_side_angstrom": 9.727, "positions_angstrom": {"C": [[9.39, 1.43, 7.34], [0.97, 1.87, 0.47], [6.2, 5.93, 2.12], [4.03, 3.97, 7.61], [5.15, 8.68, 9.4], [7.72, 2.75, 6.02], [7.41, 8.31, 1.59], [1.57, 9.46, 1.52], [2.71, 3.76, 7.04], [8.01, 1.55, 2.66], [6.85, 4.26, 8.52], [6.58, 6.99, 0.97], [4.63, 1.74, 8.82], [1.23, 1.81, 4.35], [8.23, 4.41, 8.99], [2.28, 4.04, 4.32], [1.95, 7.96, 1.84], [5.44, 1.33, 0.16], [5.49, 7.32, 6.32], [4.7, 3.16, 8.57], [8.48, 6.1, 7.38], [2.93, 7.2, 4.1], [6.72, 6.65, 5.8], [6.2, 3.46, 1.01], [6.7, 9.65, 1.42], [6.02, 2.14, 1.2], [6.11, 5.76, 4.64], [7.94, 1.81, 7.15], [0.32, 9.63, 2.67], [8.91, 7.88, 5.8], [8.12, 9.53, 1.05], [9.66, 0.27, 7.95], [2.94, 7.81, 5.56], [3.56, 2.33, 3.23], [4.89, 5.1, 7.2], [5.23, 8.6, 5.91], [1.21, 0.39, 0.25], [1.86, 2.65, 7.23], [7.27, 5.84, 6.85], [3.95, 8.94, 5.43], [4.27, 7.17, 1.32], [2.98, 7.47, 0.95], [0.8, 7.11, 7.75], [3.13, 8.03, 8.09], [2.56, 7.3, 9.28], [9.3, 7.18, 6.93], [2.53, 9.61, 3.59], [2.05, 5.9, 8.88], [0.64, 2.28, 6.64], [8.11, 7.99, 2.78], [4.16, 3.68, 2.95], [4.46, 1.24, 3.85], [7.73, 7.48, 5.14], [2.94, 1.75, 2.0], [3.61, 6.03, 3.47], [4.12, 9.07, 8.5], [5.78, 0.01, 0.32], [5.87, 3.78, 9.32], [9.66, 6.83, 0.54], [3.67, 0.19, 4.51], [6.84, 4.46, 2.03], [2.47, 8.14, 3.26], [6.4, 4.69, 7.15], [2.24, 2.58, 0.97], [5.31, 7.44, 0.41], [2.6, 0.49, 2.21], [8.82, 0.56, 2.18], [7.21, 3.83, 3.44], [9.58, 8.11, 2.85], [1.03, 9.5, 8.78], [1.16, 0.52, 3.79], [4.53, 6.39, 6.86], [9.06, 5.33, 8.45], [6.8, 4.46, 4.62], [2.02, 6.13, 7.34], [0.51, 6.14, 8.99], [6.56, 1.23, 2.27], [6.19, 6.64, 3.43], [1.63, 8.2, 8.44], [0.2, 2.29, 5.26], [6.88, 3.84, 5.91], [8.56, 2.46, 4.93], [3.19, 7.04, 6.9], [3.97, 0.68, 8.14], [1.98, 4.92, 6.47], [5.71, 0.9, 3.47], [8.05, 2.68, 3.6], [4.77, 6.49, 2.58], [7.34, 7.55, 3.8], [1.48, 4.87, 5.22], [3.31, 4.71, 3.59], [2.36, 2.67, 4.14], [0.65, 7.18, 1.86]], "H": [[9.15, 7.71, 0.16], [5.15, 3.73, 3.37], [2.57, 5.07, 9.34], [3.31, 0.89, 7.32], [6.08, 9.23, 5.67], [4.24, 3.88, 1.89], [1.95, 8.25, 5.68], [0.84, 6.24, 2.39], [0.6, 2.35, 9.29], [0.21, 2.03, 1.23], [2.89, 2.87, 0.15], [9.53, 8.68, 5.4], [2.12, 2.04, 8.09], [0.88, 5.68, 4.83], [6.12, 0.02, 3.94], [1.94, 3.52, 1.45], [5.07, 5.55, 4.89], [8.88, 6.17, 0.9], [7.55, 2.19, 8.1], [7.36, 0.9, 6.94], [7.22, 6.55, 0.21], [8.78, 9.34, 8.04], [8.42, 9.72, 0.03], [8.53, 3.79, 0.1], [7.82, 4.71, 1.61], [0.18, 7.78, 3.83]]}}, "density": {"method": "It's an input.", "g_per_cm3": 2.06}, "pressure": {"method": "The static pressure at that density, in r²SCAN+rVV10 by our DFT code.", "known_error": "It was within 1.5 GPa of VASP's in 19 films. It depends on the quench, and isn't a prediction of a deposited film's stress.", "gpa": 2.0}, "thermal_conductivity": {"method": "Calculated by the harmonic theory of Allen and Feldman, in r²SCAN+rVV10 without spin, by our plane-wave PAW DFT code. That relaxed the cell's atoms again at its volume, to 0.003 eV/Å, and found its force constants by perturbation theory, at 500 eV and the k-point (¼, ¼, ¼). They were interpolated to 4×4×4 wavevectors. The long-ranged forces of the Born charges are left out in this cell, where the filled and empty levels at that k-point, which may be a defect's, lie within 0.5 eV, and the levels there are smeared by 0.05 eV. A mode's diffusivity sums its couplings to the others by the heat flux, and we gave that sum's delta function a Gaussian's standard deviation of 2.7 meV, which is four spacings of the lower half of the modes. The modes have Bose–Einstein statistics, and the structure is frozen at every temperature. Anharmonicity, the long free paths of sound waves, any electrons' heat and a film's interfaces are left out.", "known_error": "It failed its check, and can read far too low. For 17 films of silicon nitride, silicon and carbon at room temperature, it gave a median 0.7 of the measured value, and 0.4 to 1.0 for eight in ten. It told them apart no better than one constant does. Hydrogenated silicon came out at a third of the measured value, and a bulk diamond-like carbon at under a tenth. Three carbon films read 0.8 to 1.5 at room temperature, and 0.4 to 0.9 at 100 K.", "cautions": ["Some of these results are doubtful; see the notes after them."], "at_300_k_w_per_m_k": 1.26, "along_x_y_and_z_at_300_k_w_per_m_k": [1.27, 1.26, 1.24], "by_temperature_w_per_m_k": {"100 K": 0.356, "150 K": 0.612, "200 K": 0.856, "250 K": 1.07, "300 K": 1.26, "400 K": 1.54, "500 K": 1.72, "600 K": 1.85}, "notes_on_the_results": {"cautions": ["In this cell, halving or doubling the Gaussian changes the value at 100 K by 20%."]}}, "notes_on_the_results": {"remarks": ["2 of the 6 melts ended with crystallites or stacked layers, and are left out."]}, "run_times": ["r²SCAN+rVV10 relaxation, perturbation theory and Allen–Feldman sums in our DFT code (119 atoms): 489 s on 16 vCPUs (AMD EPYC)."]}